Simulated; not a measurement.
{"formula": "Nb2O5", "space_group": "C2/c", "property": "a dopant's or impurity's charge states, levels and formation energy", "of": {"defect": "H on O's site", "site": ["O", "8f", 0.1099, 0.4453, 0.9734]}, "series": ["Guests on O's site in Nb2O5 (C2/c)", "H on O's site in different crystals"], "results": {"r²SCAN": {"method": {"name": "r²SCAN supercell at one k-point, searched from several starting structures in PBEsol, corrected for its size, and set against HSE06's band edges, with the energies of the states that are stable or nearly so from a larger supercell of 168 atoms", "program": "VASP 6.6.1 for the supercells and the alignment of the band edges, and our DFT code for the host's permittivities, gap in HSE06 and competing phases, with our own scripts for the search, the relaxations and the size correction", "known_error": "As it's run here, 16 levels of single donors were 0.12 eV from measured ones on average, or 39% of their mean depth. It gave no value for 4 more, which may be the harder ones. The tests of the method as it's run here weren't blind: the calculation, and our rules for which values count, were refined after results on those cases had been seen, though nothing was fitted to them. With earlier builds and no larger supercell, a blind test missed our pass mark on 20 donors, whose depths were 0.15 eV from measured ones on average (75% of the mean depth). Formation energies were checked only for 8 interstitial 3d metals in Si, and were 0.43 eV (16%) from measured ones on average, and mostly too low.", "formation_energies": "They are VASP's, all raised by 0.06 eV, which is our DFT code's difference from it on single points at a charge of +1, each with its own elements. That is because VASP's PAW files here are lighter."}, "values": {"host_band_gap_in_HSE06_eV": 4.06, "stable_charges": [1, 0], "further_charges_may_be_stable": true, "transition_levels": [{"charges": "+1/0", "rests_on": "the carrier's orbital in the distorted cell without it, which avoids self-interaction", "above_valence_band_eV": 3.56, "below_conduction_band_eV": 0.5, "kind": "electron localised at the defect"}], "formation_energy_with_fermi_level_at_valence_band_top_eV": {"+1": -1.61, "0": 1.95}, "formation_energy_with_fermi_level_in_mid_gap_eV": 0.42, "growth_for_these_energies": {"favours_the_defect": "most", "chemical_potentials_from_elements_at_0_K_eV": {"H": -0.71, "O": -3.19}, "in_equilibrium_with": ["H₂ gas at 1000 K and 1 bar", "solid Nb₁₂O₂₉ from the Materials Project"]}, "unpaired_electrons": {"+1": 0, "0": 1}, "capture_of_a_carrier": {"charge_before": 0, "captures": "hole", "zero_phonon_line_eV": 3.57, "relaxation_energy_eV": 0.67, "mean_phonon_energy_meV": 84, "huang_rhys_factor": 8.0, "classical_barrier_to_nonradiative_capture_eV": 3.13, "emission_peak_if_radiative_eV": 2.9, "emission_width_at_300_K_eV": 0.58}}, "bader_charges": {"method": "Bader's partition of r²SCAN's density in our DFT code, on VASP's structures and spins, in units of e. They are usually much smaller than formal charges.", "by_the_cell's_charge": {"+1": {"guest": -0.51, "atom_that_it_replaces": -1.08, "nearest_neighbours": [{"element": "Nb", "count": 2, "mean_charge": 2.81, "in_the_perfect_crystal": 2.88}]}}}, "second_code": {"method": "Our DFT code repeated the stable states in r²SCAN as single points on VASP's structures and spins, with its own PAW files and its own energies of the elements. It then searched each for a lower electronic state, with the spin free and the atoms held. The structures, the band edges, any change in a larger supercell and any hydrogen-like estimate are taken from the first calculation, so those aren't checked. For a localised carrier only the closed shell at its structure was repeated, since its energy is taken from that.", "levels_above_valence_band": {"(+1/0)": {"VASP_eV": 3.56, "dft_eV": 3.62, "difference_as_percent_of_the_gap": 1.2}}, "formation_energy_from_the_elements_in_mid_gap": {"VASP_eV": 2.84, "dft_eV": 2.9, "difference_as_percent": 2.0}, "search_by_charge": {"+1": "It found no state more than 0.05 eV lower."}}}, "HSE06": {"method": {"name": "HSE06 supercell at one k-point, with the atoms relaxed from where r²SCAN left them after a search in PBEsol, and corrected for its size, with r²SCAN's changes of energy in a larger supercell of 168 atoms", "program": "Our DFT code, after the semilocal runs in VASP 6.6.1, with our own scripts for the search, the relaxations and the size correction", "known_error": "As it's run here, 19 levels of single donors were 0.10 eV from measured ones on average, or 32% of their mean depth. It gave no value for 1 more, which may be the harder ones. The tests of the method as it's run here weren't blind: the calculation, and our rules for which values count, were refined after results on those cases had been seen, though nothing was fitted to them. With an earlier build of VASP, no larger supercell and the atoms held, a blind test missed our pass mark on 20 donors, whose depths were 0.13 eV from measured ones on average (59% of the mean depth)."}, "values": {"host_band_gap_eV": 4.08, "stable_charges": [1, 0], "further_charges_may_be_stable": true, "transition_levels": [{"charges": "+1/0", "above_valence_band_eV": 3.67, "below_conduction_band_eV": 0.41}], "capture_of_a_carrier": {"charge_before": 0, "captures": "hole", "zero_phonon_line_eV": 3.67, "relaxation_energy_eV": 0.9, "mean_phonon_energy_meV": 92, "huang_rhys_factor": 9.8, "classical_barrier_to_nonradiative_capture_eV": 2.12, "emission_peak_if_radiative_eV": 2.77, "emission_width_at_300_K_eV": 0.7}}}, "DD-RSH-CAM": {"method": {"name": "DD-RSH-CAM supercell at one k-point, with the atoms relaxed from where r²SCAN left them after a search in PBEsol, and corrected for its size, with r²SCAN's changes of energy in a larger supercell of 168 atoms", "program": "Our DFT code, after the semilocal runs in VASP 6.6.1, with our own scripts for the search, the relaxations and the size correction", "known_error": "As it's run here, 20 levels of single donors were 0.15 eV from measured ones on average, or 50% of their mean depth, and mostly too deep. The tests of the method as it's run here weren't blind: the calculation, and our rules for which values count, were refined after results on those cases had been seen, though nothing was fitted to them. With an earlier build of VASP, no larger supercell and the atoms held, a blind test missed our pass mark on 17 donors, whose depths were 0.19 eV from measured ones on average (79% of the mean depth)."}, "values": {"host_band_gap_eV": 4.82, "stable_charges": [1, 0], "further_charges_may_be_stable": true, "transition_levels": [{"charges": "+1/0", "above_valence_band_eV": 4.1, "below_conduction_band_eV": 0.71}], "capture_of_a_carrier": {"charge_before": 0, "captures": "hole", "zero_phonon_line_eV": 4.1, "relaxation_energy_eV": 1.01, "mean_phonon_energy_meV": 95, "huang_rhys_factor": 10.6, "classical_barrier_to_nonradiative_capture_eV": 2.35, "emission_peak_if_radiative_eV": 3.09, "emission_width_at_300_K_eV": 0.75}}}}, "agreement": "The functionals r²SCAN, HSE06 and DD-RSH-CAM agree that this defect can turn positive (a donor level), and that it is stable at a charge of +1 and 0. A level counts here however deep it is, and needn't dope the crystal. Further charges may be stable in each. The one level that can be compared is (+1/0): r²SCAN, HSE06 and DD-RSH-CAM put it 88%, 90% and 85% of the way up their gaps, and differ by 5% of the gap. These results aren't independent: the hybrids start from r²SCAN's structures and spins, or from each other's, and try no other charge, and r²SCAN takes HSE06's band edges.", "formation_energy_from_the_elements_in_mid_gap": {"about": "The guest comes from its element at 0 K, and any atom that it replaces returns to its own, so no compound limits their chemical potentials. The Fermi level is in the middle of HSE06's gap, and each method has its own lowest charge there. The elements have r²SCAN's structures and magnetic orders in each method, but for weak moments and moves worth under 0.05 eV, and any change that r²SCAN found in a larger supercell is added in each. Unless it's noted otherwise, the r²SCAN and rev-vdW-DF2 values are VASP's, shifted by our DFT code's difference from it on single points in r²SCAN. The HSE06 value comes from the same code and supercells as its levels, with no dispersion forces. The rev-vdW-DF2 value comes from single points in VASP on r²SCAN's structures and spins, at each charge within 0.5 eV of the lowest in r²SCAN. HSE06's and rev-vdW-DF2's formation energies haven't been checked against measurements.", "r²SCAN": {"program": "VASP, shifted towards our DFT code", "charge": 1, "energy_eV": 2.9}, "HSE06": {"program": "our DFT code", "charge": 1, "energy_eV": 2.68, "by_charge_with_fermi_level_at_valence_band_top_eV": {"+1": 0.64, "0": 4.31}}, "rev-vdW-DF2": {"program": "VASP, shifted towards our DFT code", "charge": 1, "energy_eV": 3.0}, "agreement": {"on_the_sign": "they agree", "spread_eV": 0.32, "spread_as_percent_of_the_mean_size": 11}}, "explaining_quantities": {"about": "These are for the first supercell, and the charges that came out stable, except those whose energy is only an estimate. Each functional relaxes from the last one's structure, and stops once it's predicted to gain under 8 meV more (16 in r²SCAN, after its first step), so distances may be a few hundredths of an Å off its own minimum, or still the last one's. One k-point can split bonds that should be equal, by as much as 6% for a soft centre in a narrow gap, and so a splitting of that size doesn't show a real distortion. A guest's move off its site may be false too. Orbitals are Kohn–Sham ones at the supercell's one k-point, which misses the band edges, and count from that functional's own valence-band top with no correction for the cell's charge, so they aren't transition levels. The nearest atoms needn't all be bonded.", "host_band_edges_on_r²SCAN's_structure_with_the_mean_potentials_aligned": {"r²SCAN": {"valence_band_top_eV": 0.0, "conduction_band_bottom_eV": 3.01}, "HSE06": {"valence_band_top_eV": -0.7, "conduction_band_bottom_eV": 3.36}}, "host_static_permittivity_in_r²SCAN_principal_values": [17.1, 30.3, 58.0], "r²SCAN": {"moments_and_shares": "within VASP's atomic spheres", "nearest_atoms_of_the_replaced_atom_Å": {"Nb": [1.82, 2.07]}, "by_charge": {"+1": {"no_atom_moved_in_this_functional": true, "nearest_atoms_Å": {"Nb": [1.94, 2.08]}, "guest_off_its_site_Å": 0.22, "largest_move_of_a_host_atom_Å": 0.21, "the_cell's_moment_μB": 0, "highest_filled_orbital": {"eV": -0.04, "percent_on_the_guest": 13}, "lowest_empty_orbital": {"eV": 3.07, "percent_on_the_guest": 0}}, "0": {"nearest_atoms_Å": {"Nb": [1.9, 2.04]}, "guest_off_its_site_Å": 0.1, "largest_move_of_a_host_atom_Å": 0.13, "percent_of_the_trapped_carrier_on_the_guest": 0}}}, "HSE06": {"moments_and_shares": "Hirshfeld's and Voronoi's, in our DFT code", "nearest_atoms_of_the_replaced_atom_Å": {"Nb": [1.78, 2.07]}, "by_charge": {"+1": {"nearest_atoms_Å": {"Nb": [1.91, 2.11]}, "guest_off_its_site_Å": 0.19, "largest_move_of_a_host_atom_Å": 0.22, "the_cell's_moment_μB": 0, "highest_filled_orbital": {"eV": 0.09, "percent_on_the_guest": 39}, "lowest_empty_orbital": {"eV": 4.24, "percent_on_the_guest": 1}}, "0": {"nearest_atoms_Å": {"Nb": [1.92, 2.04]}, "guest_off_its_site_Å": 0.09, "largest_move_of_a_host_atom_Å": 0.11, "the_cell's_moment_μB": 1, "moment_on_the_guest_μB": 0.02, "highest_filled_orbital": {"eV": 2.9, "percent_on_the_guest": 6}, "lowest_empty_orbital": {"eV": 4.27, "percent_on_the_guest": 0}}}}, "DD-RSH-CAM": {"moments_and_shares": "Hirshfeld's and Voronoi's, in our DFT code", "nearest_atoms_of_the_replaced_atom_Å": {"Nb": [1.77, 2.06]}, "by_charge": {"+1": {"nearest_atoms_Å": {"Nb": [1.92, 2.11]}, "guest_off_its_site_Å": 0.16, "largest_move_of_a_host_atom_Å": 0.23, "the_cell's_moment_μB": 0, "highest_filled_orbital": {"eV": 0.23, "percent_on_the_guest": 46}, "lowest_empty_orbital": {"eV": 5.01, "percent_on_the_guest": 1}}, "0": {"nearest_atoms_Å": {"Nb": [1.93, 2.04]}, "guest_off_its_site_Å": 0.09, "largest_move_of_a_host_atom_Å": 0.12, "the_cell's_moment_μB": 1, "moment_on_the_guest_μB": 0.02, "highest_filled_orbital": {"eV": 2.89, "percent_on_the_guest": 6}, "lowest_empty_orbital": {"eV": 5.04, "percent_on_the_guest": 0}}}}}, "structure": {"host": {"relaxed_in": "r²SCAN", "relaxed_by": "our DFT code", "cell": {"a": 12.795, "b": 4.893, "c": 5.577, "beta": 104.55}, "sites": [["Nb", "8f", 0.1403, 0.2423, 0.2512], ["O", "4e", 0, 0.1056, 0.25], ["O", "8f", 0.1099, 0.4453, 0.9734], ["O", "8f", 0.2055, 0.07, 0.6279]], "starting_structure": "a measured one from the Crystallography Open Database"}, "defect_in_r²SCAN": {"supercell_vectors_Å": [[6.397, -7.339, 0.03], [-7.823, -2.446, 5.362], [-4.971, -7.339, -5.421]], "the_16_nearest_atoms_from_the_guest_by_charge_Å": {"+1": [["Nb", -0.09, -1.18, 1.53], ["Nb", 0.68, 1.47, -1.31], ["O", 2.39, 0.5, -0.63], ["O", 0.92, 2.25, 0.73], ["O", -0.82, 0.51, 2.46], ["O", 1.71, -0.17, 2.03], ["O", -1.14, 2.08, -1.25], ["O", -1.85, -1.71, 1.2], ["O", 0.91, -2.57, 0.67], ["O", 0.59, 0.39, -2.77], ["O", -2.99, 0.49, 0.18], ["O", -1.15, -2.69, -1.37], ["O", 1.66, -1.92, -2.0], ["O", -2.23, -0.09, -2.51], ["Nb", 2.75, 1.36, 1.4], ["Nb", -2.95, 1.46, -1.35]], "0": [["Nb", -0.12, -0.98, 1.62], ["Nb", 0.68, 1.56, -1.12], ["O", 2.4, 0.62, -0.46], ["O", 0.91, 2.34, 0.91], ["O", -1.13, 2.19, -1.07], ["O", 0.59, 0.51, -2.61], ["O", 1.71, -0.06, 2.21], ["O", 0.97, -2.53, 0.85], ["O", -1.87, -1.64, 1.43], ["O", -0.83, 0.61, 2.69], ["O", 1.67, -1.8, -1.81], ["O", -2.98, 0.59, 0.38], ["O", -1.16, -2.6, -1.18], ["O", -2.23, 0.01, -2.32], ["Nb", 2.74, 1.47, 1.58], ["Nb", -2.95, 1.55, -1.15]]}}}, "notes": {"on all the methods": ["Charges from +1 to −1 were calculated, in a supercell of 70 atoms whose images lie 9.7 Å apart. There, at one mean-value k-point, away from Γ, VASP relaxed 46 defect structures with PBEsol, and then, with r²SCAN, the best at each charge that the defect held. A relaxation stops, often at its first step in the second functional, once it is predicted to gain under 4 meV more in the first or 8 meV in the second (16 after its first step), and that gain is counted. One that runs out of steps may have up to 50 meV left. The size correction (after Kumagai and Oba) uses a static permittivity of 17 to 58 by axis. Of the structures in PBEsol, 16 began from random distortions on the reported site, at charges of +1 and 0, and three of these came to no usable end. Where PBEsol left other forms near the best there, the lowest few were relaxed in r²SCAN too. That stage found no clearly lower state that is counted. Each of three sites of O had its own search through the charges. The numbers here are for the site O2, on which the defect costs least in r²SCAN, to within 0.05 eV, at a charge of 0.", "At a charge of −1 the extra electrons spread widely from each of the search's usual starting structures that settled in PBEsol, whose conduction band lies too low. So four distorted starting structures were relaxed again at a k-point where that band lies 0.10 eV higher. None gave a settled structure with those electrons localised in the gap. A DX centre isn't ruled out.", "The levels on the other sites are only for information, and are from r²SCAN's energies in the first supercell, counted from HSE06's valence-band top. On O3 it costs 0.30 eV more in mid-gap, and has (+1/0) at 3.68 eV. On O1 it costs 0.29 eV more in mid-gap, and has (+1/0) at 3.64 eV.", "Only the nearest neighbours are listed, so longer bonds may be left out.", "An element's sites are numbered in the order in which the structure lists them.", "Every value leaves out spin–orbit coupling, which in r²SCAN hardly changes the host's gap.", "The host was relaxed with its symmetry kept. On a coarser k-mesh that both codes took, VASP's gap with the supercell's PAW files differs from our DFT code's in HSE06 by −0.085 eV (−2.1%), and in DD-RSH-CAM by −0.088 eV (−1.8%). The conduction-band bottom is set by our DFT code's gap, so depths below it from VASP's cells would change by as much against VASP's own.", "DD-RSH-CAM's share of exact exchange comes from the electronic permittivity in r²SCAN, and wasn't made self-consistent. Fitted to the screening in the random-phase approximation on r²SCAN's bands, its inverse range is 1.41 Å⁻¹.", "The search can still miss a lower structure. In 91 settled defects of a random sample, twelve further random starting structures at each charge that they held lowered the least energy at some Fermi level by over 0.1 eV in 11, in r²SCAN's first supercell. The median of those falls was 0.4 eV (17% of the gap), and the largest 1.9 eV. Counting unstable charges too, 27 of 424 states fell by over 0.1 eV. This record's values include no such further random structures.", "To scale any error here, 0.1 eV is 2.5% of this crystal's gap in HSE06. The tests and other runs of ours that the methods' notes cite mostly used earlier builds of the programs."], "on r²SCAN": ["Aligned by the mean electrostatic potential, HSE06's valence-band top lies 0.70 eV below r²SCAN's, and its conduction-band bottom 0.35 eV above r²SCAN's, whose gap is 3.01 eV with the supercell's settings. Unless it is said below, a deep level stays put while those edges move, so its depth changes by that edge's shift.", "With r²SCAN, VASP also relaxed the states that are stable or nearly so in a larger supercell, of 168 atoms whose images lie 12.8 Å apart, and corrected them likewise. That changed their energies by +0.01 eV at +1 and −0.02 eV at 0 with the electron trapped. The results include those changes, while the structures and the relaxation that follows a capture are the first cell's. Any other charge takes the change of the nearest one that was repeated without a trapped carrier. Counting from the valence-band top, the first cell alone gave (+1/0) at 3.60 eV.", "At the level (+1/0) the electron is localised on a single Nb (one with 1 H and 5 O neighbours). Its energy is taken from the orbital that it fills, in the distorted cell with that orbital empty, since r²SCAN would spread it out, and moves with the conduction-band bottom from r²SCAN to HSE06. It isn't known whether the defect can turn negative, since no starting structure put a second electron into the first one's distortion.", "At a charge of +1, it has 2 Nb at 1.94 to 2.08 Å, where O had 2 Nb at 1.80 to 2.07 Å. At a charge of 0 the defect has the localised electron. 65% of its orbital is on one Nb, with 10% on another Nb nearby. The first Nb's 5 bonds to O, of 1.86 to 2.13 Å, change by between −0.02 and +0.13 Å, and its bond to H, of 1.94 Å, shortens by 0.04 Å.", "At a charge of 0 the defect can capture a hole from the valence-band top, which frees 3.57 eV. The atoms then move, by 2.0 amu^½ Å in mass-weighted distance, and give 0.67 eV to phonons, so the emission peaks at 2.90 eV. Of that relaxation, 0.28 eV is the correction for the cell's size, mostly for the ions' polarisation beyond it. The motion and its forces are only those within the cell. By the forces that set off that motion, the phonons' mean energy is 84 meV, and so the Huang–Rhys factor is 8.0. That makes the band 0.56 eV wide at half its height in the cold, and 0.58 eV at 300 K. The two states' parabolas cross 3.1 eV up, which is the classical barrier to capture without light. Any error in HSE06's gap passes into these energies. Stiff modes rule the phonons' mean energy, so the Huang–Rhys factor is a lower bound. The hole is taken from its band's edge, though by this method it first traps itself in this crystal, by 0.42 eV, which would lower the zero-phonon line by as much. In our tests of an earlier version of this method in GaN, emission peaks were 0.15 to 0.9 eV too low, or 4 to 26% of its gap.", "H₂ and O₂ are taken as no richer than at 1000 K and 1 bar, and all else is at 0 K. With the Fermi level less than 1.61 eV above the valence-band top its energy is below zero, so it would form until it had pushed the Fermi level back.", "In such a compound of Nb, HSE06's gap may be too wide as well as too narrow, and the levels' depths err with it. The edges' error also passes into the formation energies of charged states, and of those with a shallow or localised carrier.", "The chemical potentials rest on energies at 0 K in r²SCAN, by our DFT code, of the elements, the host and any competing phases, each relaxed within its symmetry and searched for lower magnetic states in small cells. Those phases were picked from lists of known and predicted crystals by earlier calculations and learned potentials' estimates, so one may have been missed. Unmeasured cells that seem to be only the host with a little of the guest weren't counted."], "on HSE06": ["Our DFT code then relaxed the perfect cell and three of the defect's structures in HSE06, on the same lattice. The perfect cell's atoms moved by up to 0.11 Å, which gained 1.05 eV, and the defect's structures were given the same moves beforehand. The valence-band top and the gap of 4.08 eV are HSE06's by our DFT code for the crystal's own cell, whose atoms were relaxed likewise, but on a k-mesh and with its symmetry kept. That widened the gap by 0.02 eV.", "At each structure's end our DFT code searched for a lower electronic state, with the net spin free. The atoms were held in that search, so it can miss a state that is lower only once they have moved. For the states that count it found none more than 0.03 eV lower.", "With r²SCAN, VASP also relaxed the states that are stable or nearly so in a larger supercell, of 168 atoms whose images lie 12.8 Å apart, and corrected them likewise. That changed their energies by +0.01 eV at +1 and −0.02 eV at 0. HSE06 wasn't run in that cell, and its energies at those charges are given the same changes. Any other charge takes the change of the nearest one that was repeated without a trapped carrier. Where its own electron is spread and not trapped, that state takes the change of the one without it.", "As the Fermi level rises through the gap, the defect's charge goes from +1 to 0. (+1/0) lies 3.67 eV above the valence-band top and 0.41 eV below the conduction-band bottom. No negative state was found to be stable in the gap (but no starting structure put a second electron into the first one's distortion).", "Counting from the valence-band top, the study from r²SCAN's energies, in HSE06's gap of 4.06 eV on r²SCAN's structure, has (+1/0) at 3.57 eV. That study's energy at a charge of 0 isn't plain r²SCAN's, whose self-interaction tends to spread a carrier. The trapped electron's energy is taken from its orbital, as calculated in the same structure without that carrier.", "At a charge of +1, it has 2 Nb at 1.91 to 2.11 Å, where O had 2 Nb at 1.76 to 2.07 Å. At a charge of 0, with one unpaired electron and 72% of the atoms' spin on one Nb, it has 2 Nb at 1.92 to 2.04 Å, where O had 2 Nb at 1.76 to 2.07 Å.", "The defect's own relaxation in HSE06 gained 0.04 eV at +1 and 0.03 eV at 0. With self-interaction taken out, the study in r²SCAN traps an electron 0.50 eV from the conduction-band bottom, at a charge of 0. Methods can differ by half an eV or more on such a carrier, even on one structure.", "At a charge of 0 the defect can capture a hole from the valence-band top, which frees 3.67 eV. The atoms then move, by 1.9 amu^½ Å in mass-weighted distance, and give 0.90 eV to phonons, so the emission peaks at 2.77 eV. Of that relaxation, 0.30 eV is the correction for the cell's size, mostly for the ions' polarisation beyond it. The motion and its forces are only those within the cell. By the forces that set off that motion, the phonons' mean energy is 92 meV, and so the Huang–Rhys factor is 9.8. That makes the band 0.68 eV wide at half its height in the cold, and 0.70 eV at 300 K. The two states' parabolas cross 2.1 eV up, which is the classical barrier to capture without light. Any error in HSE06's gap passes into these energies. Stiff modes rule the phonons' mean energy, so the Huang–Rhys factor is a lower bound. This hybrid's light, as it's calculated here, wasn't checked against measurement.", "In such a compound of Nb, HSE06's gap may be too wide as well as too narrow, and the levels' depths err with it."], "on DD-RSH-CAM": ["Our DFT code then relaxed the perfect cell and three of the defect's structures in DD-RSH-CAM, on the same lattice. The perfect cell's atoms moved by up to 0.15 Å, which gained 1.88 eV, and the defect's structures were given the same moves beforehand. The valence-band top and the gap of 4.82 eV are DD-RSH-CAM's by our DFT code for the crystal's own cell, whose atoms were relaxed likewise, but on a k-mesh and with its symmetry kept. That hardly changed the gap. DD-RSH-CAM's share of exact exchange falls from 100% at short range to 18% at long range, which is the inverse of the crystal's electronic permittivity, and is half way between at 0.3 Å. Where a band edge is made of d levels whose shell isn't full, DD-RSH-CAM's gap can be far too wide: by 1 to 3 eV in the monoxides from MnO to NiO (Liu et al., 2020, J. Phys.: Condens. Matter 32, 015502). In our tests it is 0.7 eV too wide in TiO₂, whose shell is empty, and in LiCoO₂, whose cobalt has no moment, it is 6.5 eV where HSE06 gives 4.2.", "At each structure's end our DFT code searched for a lower electronic state, with the net spin free. The atoms were held in that search, so it can miss a state that is lower only once they have moved. For the states that count it found none more than 0.03 eV lower.", "With r²SCAN, VASP also relaxed the states that are stable or nearly so in a larger supercell, of 168 atoms whose images lie 12.8 Å apart, and corrected them likewise. That changed their energies by +0.01 eV at +1 and −0.02 eV at 0. DD-RSH-CAM wasn't run in that cell, and its energies at those charges are given the same changes. Any other charge takes the change of the nearest one that was repeated without a trapped carrier. Where its own electron is spread and not trapped, that state takes the change of the one without it.", "As the Fermi level rises through the gap, the defect's charge goes from +1 to 0. (+1/0) lies 4.10 eV above the valence-band top and 0.71 eV below the conduction-band bottom. No negative state was found to be stable in the gap (but no starting structure put a second electron into the first one's distortion).", "Counting from the valence-band top, the study from r²SCAN's energies, in HSE06's gap of 4.1 eV, has (+1/0) at 3.57 eV. That puts (+1/0) 0.50 eV below HSE06's conduction-band bottom. That study's energy at a charge of 0 isn't plain r²SCAN's, whose self-interaction tends to spread a carrier. The trapped electron's energy is taken from its orbital, as calculated in the same structure without that carrier.", "At a charge of +1, it has 2 Nb at 1.92 to 2.11 Å, where O had 2 Nb at 1.75 to 2.07 Å. At a charge of 0, with one unpaired electron and 75% of the atoms' spin on one Nb, it has 2 Nb at 1.93 to 2.04 Å, where O had 2 Nb at 1.75 to 2.07 Å.", "The defect's own relaxation in DD-RSH-CAM gained 0.06 eV at +1 and 0.06 eV at 0. With self-interaction taken out, the study in r²SCAN traps an electron 0.50 eV from the conduction-band bottom, at a charge of 0. Methods can differ by half an eV or more on such a carrier, even on one structure.", "At a charge of 0 the defect can capture a hole from the valence-band top, which frees 4.10 eV. The atoms then move, by 1.9 amu^½ Å in mass-weighted distance, and give 1.01 eV to phonons, so the emission peaks at 3.09 eV. Of that relaxation, 0.31 eV is the correction for the cell's size, mostly for the ions' polarisation beyond it. The motion and its forces are only those within the cell. By the forces that set off that motion, the phonons' mean energy is 95 meV, and so the Huang–Rhys factor is 11. That makes the band 0.73 eV wide at half its height in the cold, and 0.75 eV at 300 K. The two states' parabolas cross 2.3 eV up, which is the classical barrier to capture without light. Any error in DD-RSH-CAM's gap passes into these energies. Stiff modes rule the phonons' mean energy, so the Huang–Rhys factor is a lower bound. This hybrid's light, as it's calculated here, wasn't checked against measurement."]}, "run_times": ["HSE06 single point, with a search for lower states, in our DFT code, 2 runs (70 atoms): 123 to 700 s each on 8 vCPUs (AMD EPYC, Intel Xeon).", "HSE06 relaxation, with a search for lower states, in our DFT code, 4 runs (70 atoms): 254 to 2,506 s each on 8 vCPUs (AMD EPYC, Intel Xeon).", "HSE06 band edges of the host in our DFT code (14 atoms): 23 s on 16 vCPUs (AMD EPYC).", "HSE06 relaxation of the host's own cell in our DFT code (14 atoms): 71 s on 8 vCPUs (AMD EPYC).", "HSE06 band edges of the host in our DFT code (14 atoms): 105 s on 8 vCPUs (Intel Xeon).", "DD-RSH-CAM single point, with a search for lower states, in our DFT code, 2 runs (70 atoms): 353 to 759 s each on 8 vCPUs (Intel Xeon).", "DD-RSH-CAM relaxation, with a search for lower states, in our DFT code, 4 runs (70 atoms): 1,022 to 4,584 s each on 8 vCPUs (Intel Xeon).", "DD-RSH-CAM band edges of the host in our DFT code (14 atoms): 26 s on 16 vCPUs (AMD EPYC).", "DD-RSH-CAM relaxation of the host's own cell in our DFT code (14 atoms): 243 s on 8 vCPUs (Intel Xeon).", "DD-RSH-CAM band edges of the host in our DFT code (14 atoms): 176 s on 8 vCPUs (Intel Xeon).", "HSE06 single point of a reference in our DFT code, 2 runs (2 atoms): 5 to 10 s each on 8 vCPUs (AMD EPYC).", "r²SCAN single point, with a search for lower states, in our DFT code, 3 runs (70 atoms): 80 to 82 s each on 8 vCPUs (Intel Xeon).", "r²SCAN single point of a reference in our DFT code, 2 runs (2 atoms): 4 to 9 s each on 8 vCPUs (AMD EPYC)."]}